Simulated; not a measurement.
{"formula": "BaCaZr8(PO4)12", "space_group": "P-1", "property": "orbital make-up of the electronic states", "method": {"name": "r²SCAN, with Löwdin's projections of the states", "program": "our DFT code", "known_error": "In our tests on 61 crystals, our DFT code and VASP agreed within 0.05 eV on a centre and 1 point on a share nine times in ten, but another choice of orbitals often changes a share by 10 to 60% of itself, and typically moves a centre by 0.1 eV, or by 0.3 for an early metal's d and 0.7 for a metal's p."}, "notes": ["Our DFT code projects the states on free atoms' orbitals, made orthogonal by Löwdin's method, and our own script averages over energy, so counts and shares are approximate.", "A shell's centre is the mean energy of the middle 80% of its filled states, over all its element's atoms, and its marks are the means around their 10% and 90% points. Its count includes its share of the bonds, so a formally empty shell has one too.", "What a shell has below the lowest energy that is counted, as in the 2s bands of N, O and F, is left out, so its count can be short.", "Energies are from the valence-band top, and states are counted down to −12 eV, or −17 for Ba 5p. A shell may have gaps between its marks, so its centre is a mean and needn't be a level. Weight in a distant band can pull a mark far out, and the centre too.", "The shares of the highest filled and the lowest empty state are means over any states that are degenerate with them. Those within 0.3 eV can differ, since a flatter band nearby can outweigh that state.", "The rest of the states lies in shells that aren't named, such as most elements' outer s, or in no orbital, as between the atoms. Most metals' empty p shells aren't projected on, so their neighbours' counts and shares take in part of that weight.", "The empty d shells of Ba and Ca are projected on for the shares, and not for the counts.", "The d shells of Ba and Ca are wide enough to take in part of the neighbours' states, so their weight in the filled states can be too high.", "These states are calculated without spin–orbit coupling, which would split Ba 5p.", "The remaining notes are on the crystal's structure and ground state.", "The gap in r²SCAN is typically 20 to 30% too narrow, by our tests."], "values": {"filled_shells": {"Ba 5p": {"electrons_per_atom": 5.9, "centre_eV": -10.34, "lower_mark_eV": -10.5, "upper_mark_eV": -9.0}, "Zr 4d": {"electrons_per_atom": 1.7, "centre_eV": -3.76, "lower_mark_eV": -7.1, "upper_mark_eV": -1.0}, "P 3p": {"electrons_per_atom": 1.0, "centre_eV": -4.9, "lower_mark_eV": -5.9, "upper_mark_eV": -2.3}, "O 2p": {"electrons_per_atom": 5.0, "centre_eV": -2.56, "lower_mark_eV": -6.0, "upper_mark_eV": -0.4}}, "shares_within_0.3_eV_of_the_valence_band_top_percent": {"O 2p": 98, "Zr 4d": 1, "the rest": 1}, "shares_within_0.3_eV_of_the_conduction_band_bottom_percent": {"Zr 4d": 78, "O 2p": 9, "P 3p": 4, "Ca 3d": 1, "Ba 5d": 1, "the rest": 7}, "shares_of_the_highest_filled_state_percent": {"O 2p": 99, "the rest": 1}, "shares_of_the_lowest_empty_state_percent": {"Zr 4d": 73, "O 2p": 8, "Ca 3d": 4, "P 3p": 4, "the rest": 11}}, "structure": {"cell": {"a": 8.738, "b": 9.309, "c": 12.754, "alpha": 94.99, "beta": 90, "gamma": 90.07}, "sites": [["Ba", "1a", 0, 0, 0], ["Ca", "1h", 0.5, 0.5, 0.5], ["Zr", "2i", -0.0012, 0.2839, 0.3542], ["Zr", "2i", 0.0038, 0.3029, 0.8442], ["Zr", "2i", 0.4954, 0.7953, 0.3559], ["Zr", "2i", 0.5014, 0.7929, 0.8571], ["P", "2i", 0.1354, 0.3455, 0.1073], ["P", "2i", 0.1496, 0.6311, 0.3953], ["P", "2i", 0.2187, 0.0033, 0.7519], ["P", "2i", 0.2919, 0.5045, 0.7391], ["P", "2i", 0.3506, 0.8579, 0.1082], ["P", "2i", 0.3613, 0.1454, 0.3931], ["O", "2i", 0.0422, 0.2685, 0.1876], ["O", "2i", 0.0509, 0.6874, 0.4884], ["O", "2i", 0.0948, 0.2767, -0.0036], ["O", "2i", 0.0944, 0.5055, 0.1126], ["O", "2i", 0.0936, 0.0933, 0.812], ["O", "2i", 0.1003, 0.7069, 0.2989], ["O", "2i", 0.138, 0.4676, 0.3726], ["O", "2i", 0.1436, 0.8895, 0.6755], ["O", "2i", 0.1824, 0.8106, 0.0932], ["O", "2i", 0.1872, 0.5798, 0.6656], ["O", "2i", 0.19, 0.1623, 0.3757], ["O", "2i", 0.2008, 0.3954, 0.7975], ["O", "2i", 0.3066, 0.3291, 0.1262], ["O", "2i", 0.3151, 0.9339, 0.8342], ["O", "2i", 0.314, 0.1034, 0.6882], ["O", "2i", 0.3201, 0.6656, 0.42], ["O", "2i", 0.354, 0.023, 0.1167], ["O", "2i", 0.3687, 0.6137, 0.8184], ["O", "2i", 0.4151, 0.423, 0.6698], ["O", "2i", 0.3949, 0.9859, 0.4064], ["O", "2i", 0.4118, 0.7977, 0.2083], ["O", "2i", 0.4111, 0.24, 0.4932], ["O", "2i", 0.445, 0.7982, 0.0136], ["O", "2i", 0.4537, 0.1982, 0.3025]], "relaxed_in": "r²SCAN", "starting_structure": "a calculated one from the Materials Project"}, "ground_state": {"method": "r²SCAN", "program": "our DFT code", "energy_above_hull_meV_per_atom": 2, "magnetic_order": "none"}, "notes_on_the_results": {"notes": ["The highest energy at which Ba 5p holds most of the states is −10.28 eV, and the next band begins 2.05 eV above that."]}, "run_times": {"this_property": ["Our DFT code, r²SCAN single point with density of states, 2 runs (70 atoms, 3×3×3 k-mesh, 210-point k-mesh for the density of states): 8.1 to 9.7 min each on 16 vCPUs (AMD EPYC).", "Of these, the runs added for the analysis of the shells (methods run: r²SCAN) used 2.6 vCPU-hours.", "Of these, the runs added for the analysis of the band edges (methods run: r²SCAN) used 2.2 vCPU-hours.", "A calculation may also rest on runs that weren't added for it."]}}